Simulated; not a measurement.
{"formula": "MgCuAu4Al2", "space_group": "R-3m", "property": "Bader charges", "method": {"name": "r²SCAN, with Bader's analysis of the density", "program": "our DFT code", "known_error": "In our tests on over 100 crystals, our DFT code's and VASP's mean charges of an element differed by 0.01 e in the median, and by about 0.3 e at most, in perchlorates, where our DFT code's match a calculation with all the electrons."}, "notes": ["Sites are numbered by element in the order of the structure's list, and are given only where an element's atoms differ by 0.05 e or more.", "A Bader charge is not an oxidation state: in a salt it's usually smaller, and in an alloy it also counts how the atoms share the space.", "Our own script averages the atoms' charges, and gives any maximum of the density on a bond between two like atoms of a non-metal or metalloid to those atoms.", "Electrons between the atoms, as in an electride, count as an atom's unless the density has a maximum there.", "The values leave out spin–orbit coupling."], "structure": {"cell": {"a": 4.475, "c": 21.945}, "sites": [["Mg", "3a", 0, 0, 0], ["Cu", "3b", 0, 0, 0.5], ["Au", "6c", 0, 0, 0.1263], ["Au", "6c", 0, 0, 0.3774], ["Al", "6c", 0, 0, 0.2483]], "relaxed_in": "r²SCAN", "starting_structure": "a calculated one from the Alexandria database"}, "values": {"mean_charges_e": {"Mg": 1.64, "Cu": 0.33, "Au": -1.38, "Al": 1.78}, "charges_of_unlike_sites_e": {"Au1": -1.25, "Au2": -1.52}, "mean_basin_volumes_Å3": {"Mg": 5.2, "Cu": 11.3, "Au": 23.9, "Al": 7.4}}, "ground_state": {"method": "r²SCAN", "program": "our DFT code", "energy_above_hull_meV_per_atom": 38, "magnetic_order": "none"}, "run_times": {"this_property": ["Our DFT code, r²SCAN single point with Bader charges (8 atoms, 864 k-points): 26 s on 4 vCPUs (AMD EPYC)."]}}